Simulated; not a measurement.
{"formula": "DySI", "space_group": "Pmmn", "property": "Seebeck coefficient against doping and temperature", "of": {"carriers": "holes"}, "method": {"name": "Boltzmann equation at a constant relaxation time, on r²SCAN's bands with spin–orbit coupling and without rVV10", "program": "VASP 6.6.1 and BoltzTraP2 26.3.1", "known_error": "In our only tests with gaps over 1 eV in r²SCAN, on three oxides and TiCoSb, whose gaps reach 2.2 eV, it fell short of all 14 measured coefficients, typically by a third. Our checks add no k-points between the lines that a note describes, so a value can occasionally be off by several times what they show, above all where many bands cross near an edge, as in a supercell."}, "notes": ["The bands are VASP's, with its own PAW files, since our DFT code can't give spin–orbit coupling with the PAW files that we made to hold 4f in the core. So their gap without the coupling can differ from the ground state's.", "Each mass is that of one parabolic band with as many holes and the same conductivity or Seebeck coefficient.", "The values without an axis are for grains of all orientations side by side.", "While one sign of carrier conducts, the coefficient depends on how the relaxation time changes with energy, and not on its length. The second set of values has scattering in proportion to the density of states, which in doped crystals missed measurements by more, nearly always falling short, and sometimes had the wrong sign.", "The highest power factor is sought among the dopings of 10¹⁷ to 10²¹ per cm³ that give the coefficient the carriers' own sign, and leave the Fermi level within 0.5 eV of the gap.", "Doping only moves the Fermi level in the static crystal's bands, which is crude at 10²¹ per cm³. Phonon drag and polarons are left out, and whether the crystal can be so doped or so heated isn't calculated.", "The remaining notes are on the crystal's structure and ground state.", "Dy is calculated as trivalent, with its 4f electrons held in the core, so their moment and levels are left out. Its PAW file is pslibrary's, regenerated with an added f projector that was set by agreement with VASP.", "The gap in r²SCAN+rVV10 is usually too narrow, but the 4f levels that are left out, above all Pr's and Tb's, can really lie inside a wide gap, and make the real one narrower still.", "With spin–orbit coupling a gap in r²SCAN+rVV10 is usually too narrow, so it needn't be nearer the real one than the gap without.", "The ground state's values with spin–orbit coupling are our DFT code's without it, plus the changes that VASP finds in r²SCAN, since our DFT code can't add it with our PAW files that hold 4f electrons in the core."], "caution": "The crystal's structure or ground state is in some doubt; see the notes after the results.", "values": {"net_doping_per_cm3": [1e+18, 1e+19, 1e+20, 1e+21], "seebeck_coefficient_microvolt_per_K": {"300 K": [557, 363, 191, 55], "600 K": [667, 469, 276, 104], "900 K": [720, 522, 326, 142]}, "seebeck_coefficient_with_scattering_by_density_of_states_microvolt_per_K": {"300 K": [433, 241, 92, 28], "600 K": [571, 374, 190, 54], "900 K": [642, 444, 251, 83]}, "seebeck_coefficient_by_axis_microvolt_per_K": {"a": {"300 K": [547, 353, 184, 50], "600 K": [659, 461, 268, 98], "900 K": [714, 516, 320, 138]}, "b": {"300 K": [562, 368, 193, 60], "600 K": [673, 475, 282, 113], "900 K": [728, 530, 333, 150]}, "c": {"300 K": [576, 382, 204, 62], "600 K": [679, 481, 287, 109], "900 K": [726, 528, 331, 142]}}, "conductivity_over_relaxation_time_1e18_per_ohm_m_s": {"300 K": [0.033, 0.32, 2.9, 20], "600 K": [0.024, 0.24, 2.3, 17], "900 K": [0.019, 0.18, 1.8, 15]}, "conductivity_over_relaxation_time_by_axis_1e18_per_ohm_m_s": {"a": {"300 K": [0.057, 0.56, 4.9, 31], "600 K": [0.039, 0.38, 3.7, 27], "900 K": [0.029, 0.29, 2.8, 22]}, "b": {"300 K": [0.016, 0.16, 1.5, 10], "600 K": [0.012, 0.12, 1.2, 9.3], "900 K": [0.0098, 0.097, 0.95, 8.1]}, "c": {"300 K": [0.025, 0.25, 2.4, 19], "600 K": [0.02, 0.2, 2.0, 16], "900 K": [0.017, 0.17, 1.6, 14]}}, "fermi_level_below_the_valence_band_top_eV": {"300 K": [-0.09, -0.03, 0.04, 0.17], "600 K": [-0.26, -0.14, -0.02, 0.15], "900 K": [-0.46, -0.28, -0.1, 0.11]}, "conductivity_mass_in_electron_masses": {"300 K": [0.87, 0.88, 0.97, 1.4], "600 K": [1.2, 1.2, 1.2, 1.6], "900 K": [1.5, 1.5, 1.6, 1.9]}, "seebeck_mass_in_electron_masses": {"300 K": [1.6, 1.7, 1.9, 1.9], "600 K": [1.9, 1.9, 1.9, 1.9], "900 K": [1.9, 1.9, 1.9, 1.9]}, "highest_power_factor_over_relaxation_time_1e10_W_per_m_K2_s": {"300 K": 12, "600 K": 23, "900 K": 31}, "doping_at_that_power_factor_per_cm3": {"300 K": 2e+20, "600 K": 4e+20, "900 K": 6e+20}, "seebeck_coefficient_at_that_power_factor_microvolt_per_K": {"300 K": 139, "600 K": 168, "900 K": 176}, "gap_of_these_bands_eV": 2.8}, "structure": {"origin_choice": 2, "cell": {"a": 4.158, "b": 5.33, "c": 9.15}, "sites": [["Dy", "2a", 0.25, 0.25, 0.1219], ["S", "2b", 0.25, 0.75, 0.0717], ["I", "2b", 0.25, 0.75, 0.6379]], "relaxed_in": "r²SCAN+rVV10", "starting_structure": "a calculated one from the Materials Project"}, "ground_state": {"method": "r²SCAN+rVV10", "program": "our DFT code", "energy_above_hull_meV_per_atom": 0, "magnetic_order_without_4f_moments": "none"}, "notes_on_the_results": {"notes": ["The bands have a gap of 2.80 eV, against a gap of 2.98 eV without spin–orbit coupling. The 4f electrons of Dy are held in the core. That leaves out their moments, which would scatter the carriers, and their levels, which may lie in the gap and trap them.", "Within 0.3 eV of their top, the valence bands have maxima at Γ (one valley), at a point near k = (0, 0.39, 0.5) (2 valleys, 0.04 eV lower) and at Γ (one valley, 0.21 eV lower). Here k is in the reciprocal axes of the conventional cell. Valleys with a barrier of under 15 meV between them count as one. Where two bands cross, the interpolation can make the crossing look like a valley.", "The sums count the calculated bands' states within 1.2 eV of the band edges, with BoltzTraP2's limit on the Fermi function's argument (fd._FD_XMAX) set to 60. For the second set, our script finds the mean squared velocity at each energy in bins of 0.005 meV, on up to eight randomly shifted k-meshes.", "BoltzTraP2 interpolated the bands from 827 k-points that symmetry leaves distinct, and misses further points near the edges by about 1 meV. The crystal's lattice planes lie up to 9.1 Å apart, so each k-point near a band edge was put on a line of 12 across the zone, at right angles to those planes. As a check, the sums were repeated with lines of half as many, and with a Fourier series that is smoother from one line to the next, each time with other random shifts. That changes the given tables of Seebeck coefficients and conductivities by 1% or less, with a coefficient's size taken as at least 86 μV/K and at most 500.", "The remaining notes are on the crystal's structure and ground state.", "The ground state's band edges weren't searched for again with spin–orbit coupling, so its gap with that may be too wide."]}, "run_times": {"this_property": ["VASP, r²SCAN single point, 2 runs (6 atoms): 22 s (24 k-points, light settings) and 58 s (108 k-points) on 4 vCPUs (AMD EPYC).", "VASP, r²SCAN single point with band energies (6 atoms, 48 k-points, bands at 120 k-points): 2.8 min on 4 vCPUs (AMD EPYC).", "VASP, r²SCAN+SOC single point with band energies, 5 runs (6 atoms, 48 k-points): from 4.1 min (bands at 42 k-points) to 16 min (bands at 206 k-points) on 16 vCPUs, summing to 59 min.", "BoltzTraP2, band interpolation and Boltzmann transport, 3 runs (6 atoms, 9 bands): from 23 s (627 irreducible k-points) to 27 s (827 irreducible k-points) on 4 vCPUs (Intel Xeon), summing to 73 s.", "BoltzTraP2, band interpolation and search for valleys (6 atoms, 9 bands, 421 irreducible k-points): 2 s on 4 vCPUs (AMD EPYC).", "Together these used 16 vCPU-hours."]}}